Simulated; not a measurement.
{"formula": "Ba2ZnIn4Al3", "space_group": "P-4m2", "property": "electric field gradients and quadrupole couplings", "method": {"name": "r²SCAN", "program": "dft", "known_error": "In our tests on 74 crystals, 83 quadrupole couplings of various elements lay typically 10% from the measured ones, and within 25% four times in five, though small ones can be far off."}, "notes": ["The gradients are for atoms at rest. Vzz is the tensor's principal value of largest size. A coupling is the size of eQVzz/h, for the isotope's tabulated quadrupole moment Q (Stone, IAEA, INDC(NDS)-0833, 2021). A site's number counts its element's sites in the structure's order.", "Spin–orbit coupling is left out, which can move the gradients at and beside In. In our tests it moved some heavy elements' by next to nothing, and Bi's in Bi₂Se₃ by over half."], "caution": "Some of these results are doubtful; see the notes after them.", "values": {"sites": {"Ba": {"Vzz_1e21_V_per_m2": 3.62, "asymmetry": 0.42, "isotope": "137Ba", "quadrupole_coupling_size_MHz": 20.7, "highest_NQR_line_MHz": 10.6}, "Zn": {"Vzz_1e21_V_per_m2": -3.58, "asymmetry": 0.0, "isotope": "67Zn", "quadrupole_coupling_size_MHz": 10.6, "highest_NQR_line_MHz": 3.17}, "In1": {"Vzz_1e21_V_per_m2": -10.9, "asymmetry": 0.0, "isotope": "115In", "quadrupole_coupling_size_MHz": 204, "highest_NQR_line_MHz": 34.0}, "In2": {"Vzz_1e21_V_per_m2": -11.7, "asymmetry": 0.0, "isotope": "115In", "quadrupole_coupling_size_MHz": 218, "highest_NQR_line_MHz": 36.3}, "In3": {"Vzz_1e21_V_per_m2": 2.15, "asymmetry": 0.41, "isotope": "115In", "quadrupole_coupling_size_MHz": 40.1, "highest_NQR_line_MHz": 6.6}, "Al1": {"Vzz_1e21_V_per_m2": -1.77, "asymmetry": 0.0, "Vzz_axis": "along c", "isotope": "27Al", "quadrupole_coupling_size_MHz": 6.29, "highest_NQR_line_MHz": 1.89}, "Al2": {"Vzz_1e21_V_per_m2": -0.71, "asymmetry": 0.11, "Vzz_axis": "along c (towards a neighbouring In)", "isotope": "27Al", "quadrupole_coupling_size_MHz": 2.53, "highest_NQR_line_MHz": 0.757}}}, "structure": {"cell": {"a": 4.753, "c": 11.666}, "sites": [["Ba", "2g", 0, 0.5, 0.245], ["Zn", "1a", 0, 0, 0], ["In", "1c", 0.5, 0.5, 0.5], ["In", "1d", 0, 0, 0.5], ["In", "2g", 0, 0.5, 0.8723], ["Al", "1b", 0.5, 0.5, 0], ["Al", "2g", 0, 0.5, 0.6361]], "relaxed_in": "r²SCAN", "starting_structure": "a calculated one from the Alexandria database"}, "ground_state": {"method": "r²SCAN", "program": "dft", "energy_above_hull_meV_per_atom": 24, "magnetic_order": "none"}, "notes_on_the_results": {"notes": ["By Löwdin's projections, Al1's p orbital along the axis of Vzz holds 0.76 electrons, and the two across it 0.71 each on average; Al2's p orbital along the axis of Vzz holds 0.73 electrons, and the two across it 0.71 each on average. These counts move charge from anions to cations, so they compare only between sites with like neighbours, and to about 0.03 electron. In our tests an imbalance of under 0.2 electron followed the gradient poorly.", "At Ba, Zn, In1, In2 and In3, a coarser mesh of k-points may change the gradient by up to a quarter, or by 0.04 × 10²¹ V/m² where it is small."]}, "run_times": {"this_property": ["r²SCAN single point with electric field gradients, 2 runs (10 atoms): 11 s (726 k-points) and 18 s (1,440 k-points) on 16 vCPUs (AMD EPYC).", "r²SCAN single point (10 atoms, 384 k-points): 36 s on 4 vCPUs (AMD EPYC).", "Together these used 10 vCPU-minutes."]}}